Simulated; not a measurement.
{"formula": "Zn2SnSiN4", "space_group": "Pmn2_1", "property": "effective masses", "method": {"name": "r²SCAN without spin–orbit coupling or phonons, as the bare bands' conductivity masses, averaged over each edge's carriers at 300 K", "program": "The DFT code and BoltzTraP2 26.3.1", "known_error": "In our tests against HSE06 with spin–orbit coupling, r²SCAN's mean masses were 8% off for the electrons of 12 semiconductors and 13% off for the holes of nine, which were mostly too light."}, "notes": ["A carrier's mass is the harmonic mean over directions.", "The distance to the next band is the least at one k-point, among the states within 0.1 eV of the edge.", "The remaining notes are on the crystal's structure and ground state.", "The gap in r²SCAN is typically 20 to 30% too narrow, by our tests."], "structure": {"cell": {"a": 6.348, "b": 5.623, "c": 5.256}, "sites": [["Zn", "4b", 0.2486, 0.1654, 0], ["Sn", "2a", 0, 0.347, 0.5001], ["Si", "2a", 0, 0.6733, 0.0013], ["N", "2a", 0, 0.3771, 0.8934], ["N", "2a", 0, 0.6765, 0.3331], ["N", "4b", 0.2246, 0.8224, 0.8881]], "relaxed_in": "r²SCAN", "starting_structure": "a calculated one from the Alexandria database"}, "values": {"electron_mass_mₑ": 0.23, "electron_masses_by_direction_mₑ": {"along a": 0.21, "along c": 0.22, "along b": 0.27}, "electron_density_of_states_mass_mₑ": 0.23, "effective_density_of_conduction_states_at_300_K_per_cm3": 2.7e+18, "conduction_bottom_at": "Γ", "distance_to_the_next_conduction_band_eV": 1.83, "hole_mass_mₑ": 1.2, "hole_masses_by_direction_mₑ": {"along a": 0.49, "along c": 3.0, "along b": 8.3}, "hole_density_of_states_mass_mₑ": 2.5, "effective_density_of_valence_states_at_300_K_per_cm3": 1e+20, "valence_top_at": "Γ", "distance_to_the_next_valence_band_eV": 0.06}, "ground_state": {"method": "r²SCAN", "program": "dft", "energy_above_hull_meV_per_atom": 21, "magnetic_order": "none"}, "run_times": {"this_property": ["r²SCAN single point with band energies, 2 runs (16 atoms, 48 k-points): 8 s (bands at 1 k-point) and 21 s (bands at 63 k-points) on 4 vCPUs (AMD EPYC).", "r²SCAN single point with band energies, 5 runs (16 atoms, 48 k-points): from 10 s (bands at 104 k-points) to 16 s (bands at 320 k-points) on 16 vCPUs (AMD EPYC), summing to 69 s.", "BoltzTraP2, band interpolation and Boltzmann transport (16 atoms, 5 bands, 552 irreducible k-points): 23 s on 4 vCPUs (AMD EPYC).", "Together these used 22 vCPU-minutes."]}}